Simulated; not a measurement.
{"material": "Ag(111) on B-ended HfB₂(0001) (aluminium diboride structure)", "family": "metal films on borides", "design": {"metal": "Ag(111)", "substrate": "HfB2(0001):B"}, "interface": "Ag(111) on B-ended HfB₂(0001) (aluminium diboride structure)", "metal_structure": "fcc", "model": "A clean film on a clean face, at 0 K. It is strained to a common cell with at least six of its atoms to a layer, and never to a smaller one or a multiple of that, even where the two lattices match, so it usually meets the face at many different sites. The work of adhesion is the work to part them, or twice the metal's surface energy if that is less. The contact angle follows from it by the Young–Dupré equation.", "method": "r²SCAN+rVV10 with PAW at 450 eV, in the DFT code. The learned potential PET-MAD searched for the face's reconstruction and the film's placing, and DFT relaxed the lowest that it found, with the ceramic's lower half held and the film's outer layers rigid. There is no dipole correction. Each material's crystal and surface energy, and an insulator's band edges, were calculated once beforehand, and aren't among this design's timed runs.", "check_against_measurements": {"summary": "The work of adhesion was compared with published wetting, mostly read at second hand (Samsonov 1973, Passerone 2006 and 2007, and others). Nearly all is of liquid drops, whose works were divided by 0.78, the median ratio of the liquids' measured tensions to the calculated surface energies. On 18 pairs, changes were 1.21 J/m² off, against 1.36 for predicting none. All 18 were calculated to wet fully, though 13 were measured at over 90°, perhaps on oxidised faces. Each value is then twice the metal's surface energy, whatever the substrate. With one disputed pair, Cu on TiB₂, the method is no better than predicting no change. The height is unchecked. Those pairs are all on TiB₂, ZrB₂ and HfB₂, so the other borides are unchecked, as are films of Sb, Bi and compounds.", "properties": {"work of adhesion": {"bar": "missed, with an error in a change of 1.21 J/m² where at most 0.45 was allowed, and 55% of signs right where 80% were needed", "least_change_taken_as_resolved": "1.3 J/m²"}}}, "known_limit": "The work to part is the strained film's, while the metal's surface energy is the unstrained one. The contact angle, the cap on the work of adhesion and any interface energy therefore mix the two, and may be biased where the strain changes the film's area by over 5%, as it does in this cell. The size of that bias wasn't calculated.", "work_of_adhesion_J_per_m2": 2.48, "work_to_part_J_per_m2": 2.86, "work_to_part_before_sides_relax_J_per_m2": 2.95, "work_to_part_by_PET_MAD_J_per_m2": 1.98, "contact_angle_degrees": 0, "metal_surface_energy_J_per_m2": 1.24, "ceramic_surface_energy_mean_of_both_faces_J_per_m2": 4.41, "first_layer_above_highest_ceramic_atom_angstrom": 2.17, "first_layer_to_nearest_ceramic_atom": {"Ag–Hf": {"least_angstrom": 3.55, "mean_angstrom": 4.04}, "Ag–B": {"least_angstrom": 2.3, "mean_angstrom": 2.4}}, "in_the_top_angstrom_of_a_cell_of_the_bare_face": "2 B", "area_angstrom2": 59.5, "film_principal_strains": [-0.0414, -0.0414], "angle_as_laid_between_film_shortest_in_plane_bond_and_face_shortest_repeat_degrees": 19.1, "k_mesh": [4, 4, 1], "structure_relaxed_by_PET_MAD": {"cell_angstrom": [[-7.831, 2.713, 0.0], [1.566, -8.138, 0.0], [0.0, 0.0, 29.038]], "elements": ["Hf", "Hf", "Hf", "Hf", "Hf", "Hf", "Hf", "B", "B", "B", "B", "B", "B", "B", "B", "B", "B", "B", "B", "B", "B", "Hf", "Hf", "Hf", "Hf", "Hf", "Hf", "Hf", "B", "B", "B", "B", "B", "B", "B", "B", "B", "B", "B", "B", "B", "B", "Hf", "Hf", "Hf", "Hf", "Hf", "Hf", "Hf", "B", "B", "B", "B", "B", "B", "B", "B", "B", "B", "B", "B", "B", "B", "Ag", "Ag", "Ag", "Ag", "Ag", "Ag", "Ag", "Ag", "Ag", "Ag", "Ag", "Ag", "Ag", "Ag", "Ag", "Ag", "Ag", "Ag", "Ag", "Ag", "Ag", "Ag", "Ag", "Ag", "Ag", "Ag", "Ag", "Ag", "Ag", "Ag", "Ag", "Ag", "Ag", "Ag", "Ag", "Ag"], "positions_angstrom": [[-3.132, -5.425, 5.5], [-4.698, -2.713, 5.5], [-6.264, 0.0, 5.5], [0.0, -5.425, 5.5], [-1.566, -2.713, 5.5], [-3.132, 0.0, 5.5], [-6.264, -5.425, 5.5], [-3.132, -3.617, 7.176], [-4.698, -0.904, 7.176], [-6.264, 1.808, 7.176], [0.001, -3.617, 7.176], [-1.566, -0.904, 7.176], [-1.566, -6.33, 7.176], [-6.264, -3.617, 7.176], [-1.567, -4.521, 7.176], [-3.133, -1.808, 7.176], [-4.699, 0.905, 7.176], [-6.265, -1.808, 7.176], [-0.0, -1.808, 7.176], [-0.0, -7.233, 7.176], [-4.699, -4.521, 7.176], [-3.132, -5.425, 8.914], [-4.698, -2.713, 8.914], [-6.265, 0.0, 8.914], [-0.0, -5.425, 8.914], [-1.566, -2.713, 8.914], [-3.132, 0.0, 8.914], [0.0, 0.0, 8.914], [-3.131, -3.618, 10.66], [-4.694, -0.905, 10.66], [-6.263, 1.808, 10.66], [0.002, -3.618, 10.657], [-1.566, -0.905, 10.66], [-1.565, -6.333, 10.659], [-6.262, -3.619, 10.66], [-1.563, -4.521, 10.66], [-3.13, -1.807, 10.66], [-4.694, 0.902, 10.659], [-6.263, -1.808, 10.66], [0.001, -1.809, 10.659], [0.0, -7.235, 10.659], [-4.697, -4.521, 10.656], [-3.13, -5.424, 12.401], [-4.696, -2.712, 12.405], [-6.262, 0.002, 12.402], [0.003, -5.424, 12.402], [-1.563, -2.713, 12.406], [-3.128, 0.001, 12.422], [0.004, 0.002, 12.404], [-3.138, -3.625, 14.084], [-4.707, -0.899, 14.077], [-6.26, 1.816, 14.092], [0.005, -3.618, 14.03], [-1.551, -0.918, 14.084], [-1.556, -6.318, 14.074], [-6.255, -3.618, 14.079], [-1.557, -4.52, 14.086], [-3.136, -1.821, 14.081], [-4.697, 0.917, 14.07], [-6.27, -1.804, 14.089], [0.009, -1.819, 14.076], [0.021, -7.23, 14.081], [-4.694, -4.522, 14.032], [-7.166, -3.689, 16.313], [-8.231, 1.732, 16.297], [-12.404, -1.862, 16.338], [-7.704, -0.959, 16.33], [-13.439, 3.59, 16.3], [-9.77, -2.76, 16.308], [-12.943, 0.869, 16.28], [-10.835, 2.664, 16.084], [-10.339, -0.058, 16.282], [-8.753, -3.982, 18.698], [-9.803, 1.454, 18.689], [-6.142, -4.887, 18.747], [-9.277, -1.255, 18.728], [-7.179, 0.547, 18.731], [-11.356, -3.066, 18.748], [-6.665, -2.17, 18.73], [-12.399, 2.359, 18.688], [-11.891, -0.352, 18.736], [-11.882, 3.86, 21.185], [-11.36, 1.147, 21.185], [-9.272, 2.955, 21.185], [-10.838, -1.566, 21.185], [-8.75, 0.243, 21.185], [-6.662, 2.051, 21.185], [-8.228, -2.47, 21.185], [-6.14, -0.662, 21.185], [-5.618, -3.374, 21.185], [-7.184, -3.676, 23.538], [-8.228, 1.75, 23.538], [-12.404, -1.867, 23.538], [-7.706, -0.963, 23.538], [-13.449, 3.558, 23.538], [-9.794, -2.771, 23.538], [-12.927, 0.846, 23.538], [-10.838, 2.654, 23.538], [-10.316, -0.059, 23.538]]}, "structure_relaxed_by_DFT": {"cell_angstrom": [[-7.831, 2.713, 0.0], [1.566, -8.138, 0.0], [0.0, 0.0, 29.038]], "elements": ["Hf", "Hf", "Hf", "Hf", "Hf", "Hf", "Hf", "B", "B", "B", "B", "B", "B", "B", "B", "B", "B", "B", "B", "B", "B", "Hf", "Hf", "Hf", "Hf", "Hf", "Hf", "Hf", "B", "B", "B", "B", "B", "B", "B", "B", "B", "B", "B", "B", "B", "B", "Hf", "Hf", "Hf", "Hf", "Hf", "Hf", "Hf", "B", "B", "B", "B", "B", "B", "B", "B", "B", "B", "B", "B", "B", "B", "Ag", "Ag", "Ag", "Ag", "Ag", "Ag", "Ag", "Ag", "Ag", "Ag", "Ag", "Ag", "Ag", "Ag", "Ag", "Ag", "Ag", "Ag", "Ag", "Ag", "Ag", "Ag", "Ag", "Ag", "Ag", "Ag", "Ag", "Ag", "Ag", "Ag", "Ag", "Ag", "Ag", "Ag", "Ag", "Ag"], "positions_angstrom": [[-3.132, -5.425, 5.5], [-4.698, -2.713, 5.5], [-6.264, 0.0, 5.5], [0.0, -5.425, 5.5], [-1.566, -2.713, 5.5], [-3.132, 0.0, 5.5], [-6.264, -5.425, 5.5], [-3.132, -3.617, 7.176], [-4.698, -0.904, 7.176], [-6.264, 1.808, 7.176], [0.001, -3.617, 7.176], [-1.566, -0.904, 7.176], [-1.566, -6.33, 7.176], [-6.264, -3.617, 7.176], [-1.567, -4.521, 7.176], [-3.133, -1.808, 7.176], [-4.699, 0.905, 7.176], [-6.265, -1.808, 7.176], [-0.0, -1.808, 7.176], [-0.0, -7.233, 7.176], [-4.699, -4.521, 7.176], [-3.132, -5.425, 8.914], [-4.698, -2.713, 8.914], [-6.265, 0.0, 8.914], [0.0, -5.425, 8.914], [-1.566, -2.713, 8.914], [-3.132, 0.0, 8.914], [0.0, 0.0, 8.914], [-3.132, -3.616, 10.647], [-4.696, -0.904, 10.648], [-6.263, 1.809, 10.647], [0.001, -3.617, 10.645], [-1.566, -0.904, 10.648], [-1.566, -6.331, 10.647], [-6.263, -3.618, 10.647], [-1.564, -4.522, 10.647], [-3.131, -1.808, 10.648], [-4.696, 0.903, 10.647], [-6.263, -1.808, 10.647], [0.001, -1.809, 10.646], [0.0, -7.234, 10.648], [-4.697, -4.521, 10.645], [-3.13, -5.424, 12.373], [-4.698, -2.714, 12.376], [-6.263, 0.001, 12.374], [0.004, -5.424, 12.374], [-1.564, -2.715, 12.376], [-3.129, 0.0, 12.389], [0.005, -0.002, 12.374], [-3.138, -3.625, 14.069], [-4.708, -0.902, 14.058], [-6.26, 1.815, 14.08], [0.003, -3.618, 14.025], [-1.55, -0.917, 14.06], [-1.556, -6.316, 14.058], [-6.255, -3.62, 14.066], [-1.558, -4.519, 14.073], [-3.136, -1.823, 14.06], [-4.7, 0.917, 14.055], [-6.271, -1.804, 14.078], [0.006, -1.82, 14.062], [0.021, -7.231, 14.059], [-4.696, -4.523, 14.027], [-7.189, -3.684, 16.286], [-8.249, 1.74, 16.265], [-12.423, -1.86, 16.331], [-7.723, -0.956, 16.325], [-13.463, 3.588, 16.274], [-9.796, -2.756, 16.288], [-12.96, 0.862, 16.252], [-10.865, 2.67, 15.937], [-10.352, -0.058, 16.249], [-8.759, -3.976, 18.659], [-9.812, 1.466, 18.64], [-6.15, -4.874, 18.713], [-9.285, -1.253, 18.699], [-7.194, 0.557, 18.7], [-11.367, -3.065, 18.715], [-6.667, -2.159, 18.699], [-12.403, 2.367, 18.644], [-11.891, -0.345, 18.704], [-11.879, 3.859, 21.131], [-11.357, 1.146, 21.131], [-9.268, 2.954, 21.131], [-10.834, -1.567, 21.131], [-8.746, 0.242, 21.131], [-6.658, 2.05, 21.131], [-8.224, -2.471, 21.131], [-6.136, -0.663, 21.131], [-5.614, -3.375, 21.131], [-7.18, -3.677, 23.484], [-8.224, 1.749, 23.484], [-12.401, -1.868, 23.484], [-7.702, -0.964, 23.484], [-13.445, 3.557, 23.484], [-9.79, -2.772, 23.484], [-12.923, 0.844, 23.484], [-10.835, 2.653, 23.484], [-10.312, -0.06, 23.484]]}, "work_of_adhesion_is_capped": "The calculated work to part is larger than the metal's own work of cohesion, so the work of adhesion is the latter. The work to part is the interface's, and a margin of under about 0.1 J/m² doesn't settle which would break first.", "run_times": ["search of a film's placings with PET-MAD (99 atoms): 31 s on 16 vCPUs (AMD EPYC).", "r²SCAN+rVV10 relaxation of a slab, 5 runs (36 to 99 atoms): 46 to 495 s each on 16 vCPUs (AMD EPYC, Intel Xeon)."]}